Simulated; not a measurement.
{"formula": "Sr4MgRe2O12", "space_group": "R-3m", "property": "phonon spectrum", "method": {"name": "harmonic phonons by finite displacements in r²SCAN", "program": "Our DFT code for the forces and phonopy 4.13 for the interpolation, with our own scripts for the force constants and sums", "known_error": "In our tests of r²SCAN, 11 of 136 crystals with a measured structure had an imaginary mode, and in 7 crystals whose lowest mode was at 20i to 73i cm⁻¹, VASP's lay within 9 cm⁻¹ of it."}, "notes": ["The force constants are from frozen waves at 4 distinct wavevectors, on a superlattice that is at least 11 Å across.", "The LO–TO splitting is from Born charges and ε∞ found by perturbation theory in our DFT code with r²SCAN.", "The zone's boundary is listed only where a wave doubles the cell.", "The dispersion's lines are in the reciprocal axes of the conventional cell, and run from Γ up to the wave that doubles the primitive cell. A point with * is interpolated, which is least sure for the lowest branches, and can make a real mode imaginary. At ζ = 0 the longitudinal modes have their shift for that direction.", "A negative frequency is an imaginary one.", "Wavevectors q are in the reciprocal axes of the conventional cell.", "The values leave out spin–orbit coupling.", "The remaining notes are on the crystal's structure and ground state.", "The gap in r²SCAN is typically 20 to 30% too narrow, by our tests."], "caution": "Some of these results are doubtful; see the notes after them.", "values": {"has_imaginary_modes": true, "most_imaginary_frequency_cm-1": -95, "most_imaginary_at": "Γ", "highest_frequency_cm-1": 870, "optical_frequencies_at_gamma_cm-1": [-95, -10, -10, 97, 97, 98, 99, 99, 108, 113, 119, 119, 120, 123, 123, 131, 131, 136, 136, 147, 158, 193, 236, 250, 250, 260, 260, 306, 306, 319, 336, 336, 362, 371, 371, 437, 451, 451, 461, 461, 466, 474, 584, 584, 654, 654, 675, 681, 681, 696, 696, 795, 867, 870], "frequencies_at_zone_boundary_cm-1": {"q = (0, 0, 3/2)": [-53, -53, -15, 16, 41, 41, 60, 60, 85, 106, 108, 114, 118, 118, 119, 119, 126, 126, 129, 129, 143, 143, 152, 162, 210, 225, 225, 229, 274, 274, 307, 307, 343, 343, 360, 370, 370, 425, 442, 445, 445, 462, 466, 466, 486, 583, 583, 654, 654, 681, 681, 695, 695, 785, 801, 868, 870], "q = (1/2, 0, 1/2)": [-15, 76, 77, 78, 81, 82, 88, 98, 98, 107, 112, 113, 117, 122, 129, 132, 140, 154, 158, 160, 163, 183, 212, 214, 217, 236, 243, 264, 280, 291, 332, 334, 338, 349, 356, 397, 399, 416, 425, 431, 440, 441, 461, 485, 488, 590, 604, 645, 650, 675, 679, 700, 753, 756, 807, 853, 862], "q = (0, 1/2, 1)": [38, 77, 79, 81, 81, 87, 93, 93, 97, 101, 111, 116, 118, 120, 129, 133, 134, 141, 160, 165, 168, 171, 180, 207, 232, 243, 264, 276, 282, 289, 316, 330, 331, 357, 376, 387, 395, 419, 419, 434, 445, 445, 454, 482, 489, 590, 639, 643, 650, 650, 679, 701, 747, 775, 794, 855, 859]}, "dispersion_cm-1": {"(ζ, 0, 0)": {"ζ = 0": [-95, -10, -10, 0, 0, 0, 97, 98, 99, 99, 102, 108, 113, 119, 120, 120, 123, 131, 131, 136, 136, 147, 158, 169, 193, 236, 250, 250, 260, 264, 306, 319, 336, 336, 362, 368, 371, 436, 437, 451, 458, 461, 461, 466, 474, 584, 584, 654, 665, 675, 681, 681, 696, 795, 797, 867, 870], "ζ = 3/4*": [-52, 55, 57, 65, 78, 89, 89, 100, 101, 103, 108, 113, 115, 119, 120, 129, 133, 134, 139, 143, 152, 154, 161, 180, 228, 235, 240, 254, 277, 296, 321, 323, 331, 341, 360, 371, 380, 424, 428, 440, 451, 456, 466, 477, 480, 586, 604, 650, 653, 671, 680, 698, 717, 777, 801, 862, 866], "ζ = 3/2": [38, 77, 79, 81, 81, 87, 93, 93, 97, 101, 111, 116, 118, 120, 129, 133, 134, 141, 160, 165, 168, 171, 180, 207, 232, 243, 264, 276, 282, 289, 316, 330, 331, 357, 376, 387, 395, 419, 419, 434, 445, 445, 454, 482, 489, 590, 639, 643, 650, 650, 679, 701, 747, 775, 794, 855, 859]}, "(ζ, ζ, 0)": {"ζ = 0": [-95, -10, -10, 0, 0, 0, 97, 98, 99, 99, 102, 108, 113, 119, 120, 120, 123, 131, 131, 136, 136, 147, 158, 169, 193, 236, 250, 250, 260, 264, 306, 319, 336, 336, 362, 368, 371, 436, 437, 451, 458, 461, 461, 466, 474, 584, 584, 654, 665, 675, 681, 681, 696, 795, 797, 867, 870], "ζ = 1/3*": [74, 78, 78, 87, 88, 93, 98, 104, 105, 106, 106, 120, 127, 130, 132, 139, 143, 144, 156, 164, 165, 175, 193, 203, 220, 254, 272, 281, 286, 292, 323, 330, 350, 352, 365, 390, 397, 397, 409, 424, 442, 458, 459, 485, 487, 596, 611, 646, 647, 667, 688, 690, 766, 778, 781, 854, 857], "ζ = 1/2": [38, 77, 79, 81, 81, 87, 93, 93, 97, 101, 111, 116, 118, 120, 129, 133, 134, 141, 160, 165, 168, 171, 180, 207, 232, 243, 264, 276, 282, 289, 316, 330, 331, 357, 376, 387, 395, 419, 419, 434, 445, 445, 454, 482, 489, 590, 639, 643, 650, 650, 679, 701, 747, 775, 794, 855, 859]}, "(0, 0, ζ)": {"ζ = 0": [-95, -10, -10, 0, 0, 0, 97, 97, 98, 99, 99, 113, 119, 119, 120, 123, 123, 131, 131, 136, 136, 147, 151, 158, 193, 236, 250, 250, 260, 260, 306, 306, 336, 336, 359, 371, 371, 426, 437, 451, 451, 461, 461, 466, 485, 584, 584, 654, 654, 681, 681, 696, 696, 790, 795, 869, 870], "ζ = 3/4*": [-81, -43, -43, 31, 31, 51, 76, 76, 91, 100, 112, 112, 115, 120, 120, 124, 124, 130, 130, 136, 140, 140, 151, 161, 201, 233, 235, 235, 270, 270, 306, 306, 339, 339, 360, 371, 371, 425, 439, 447, 447, 464, 464, 464, 486, 583, 583, 654, 654, 681, 681, 695, 695, 786, 799, 868, 870], "ζ = 3/2": [-53, -53, -15, 16, 41, 41, 60, 60, 85, 106, 108, 114, 118, 118, 119, 119, 126, 126, 129, 129, 143, 143, 152, 162, 210, 225, 225, 229, 274, 274, 307, 307, 343, 343, 360, 370, 370, 425, 442, 445, 445, 462, 466, 466, 486, 583, 583, 654, 654, 681, 681, 695, 695, 785, 801, 868, 870]}}, "density_of_states": {"bin_width_cm-1": 50, "percent_of_modes": [1, 13, 19, 7, 5, 7, 6, 6, 7, 7, 0, 2, 3, 7, 1, 4, 1, 4], "percent_imaginary": 0.8}, "mean_frequency_cm-1": null, "zero_point_energy_meV_per_atom": null, "vibrational_entropy_J_per_K_mol_atoms": null, "isochoric_heat_capacity_J_per_K_mol_atoms": null}, "structure": {"cell": {"a": 5.534, "c": 26.797}, "sites": [["Sr", "6c", 0, 0, 0.1324], ["Sr", "6c", 0, 0, 0.2915], ["Mg", "3a", 0, 0, 0], ["Re", "6c", 0, 0, 0.4206], ["O", "18h", 0.1591, 0.8409, 0.623], ["O", "18h", 0.1622, 0.8378, 0.4563]], "relaxed_in": "r²SCAN", "starting_structure": "a calculated one from the Materials Cloud three-dimensional crystals database, as copied in the data set Massive Atomic Diversity"}, "ground_state": {"method": "r²SCAN", "program": "our DFT code", "energy_above_hull_meV_per_atom": 0, "magnetic_order": "none"}, "notes_on_the_results": {"notes": ["There are imaginary modes at 3 of the 4 wavevectors that were calculated. The lowest calculated mode is 95i cm⁻¹ at Γ. It has 100% of its kinetic energy on O, and moves the atoms mostly perpendicular to c. O moves furthest. So the crystal would distort at 0 K, unless zero-point motion prevents it. Heat can make such a structure stable, which harmonic phonons can't show.", "The optical frequencies at Γ are without the shift of the longitudinal modes, which takes none above the highest.", "The sums over the modes don't count as values, since they need every mode to be real. With every imaginary mode, which is 0.8% of all, taken as a real one of the same size, the sums over the zone give a mean frequency of 333 cm⁻¹, a zero-point energy of 61.9 meV per atom, and at 298 K an entropy of 23.7 and a heat capacity of 19.5 J/(K·mol of atoms). The lowest gap in the spectrum runs from 298 to 306 cm⁻¹."]}, "run_times": {"this_property": ["Our DFT code, r²SCAN single point (19 atoms, 128 k-points): 15 s on 4 vCPUs (AMD EPYC).", "Our DFT code, r²SCAN single point, 60 runs: from 14 s (19 atoms, 128 k-points) to 48 s (38 atoms, 64 k-points) on 16 vCPUs, summing to 31 min.", "Our DFT code, r²SCAN DFPT permittivity and Born charges with their ground state (19 atoms, 64 k-points, further k-points of its own for the field's response): 18 s on 16 vCPUs (AMD EPYC).", "phonopy, phonon spectrum and thermal properties from given force constants (19 atoms): 7 s on 4 vCPUs (AMD EPYC).", "phonopy, phonon density of states from given force constants (19 atoms): 5 s on 4 vCPUs (AMD EPYC).", "phonopy, phonon dispersion from given force constants (19 atoms): 3 s on 4 vCPUs (AMD EPYC).", "Together these used 8.5 vCPU-hours."]}}